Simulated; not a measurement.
{"formula": "LaRh2Sn4", "space_group": "Pnma", "property": "surface energy and work function", "of": {"face": "(1 0 0)", "terminations": ["half a plane of La, with Sn at 1.38 Å beneath it as cut", "half a plane of La, with Sn at 0.75 Å beneath it as cut"]}, "method": {"name": "r²SCAN on a slab", "program": "dft", "known_error": "In our r²SCAN tests, work functions were 0.2 eV too low on average and up to 0.7 (37 faces of 16 crystals), and five elements' mean surface energies within 21% of measurement; compounds' are untested."}, "notes": ["The surface stress is rough: in our test on one face of a metal, it went from 0.8 to 1.9 N/m with the mesh and the thickness.", "The cut leaves half of one plane on each side, and a face that ends in a whole plane can have very different values.", "The cut breaks 15.3 La–Sn (3.21 to 3.71 Å), 9.2 Sn–Sn (3.25 to 3.36 Å), 6.1 La–Rh (3.53 to 3.55 Å) and 6.1 Rh–Sn (2.71 to 2.78 Å) bonds per nm², for the two new faces together.", "The slab's two sides differ, so its energy and stress are their means, and any pair of numbers is in the order of the terminations.", "The slab is bare and stoichiometric. A learned potential (PET-OMat) chose its cut and starting positions, from which r²SCAN relaxed it, with its middle held. A reconstruction may have been missed, and no other thickness was tried.", "The values leave out spin–orbit coupling."], "values": {"mean_surface_energy_J_per_m2": 0.98, "work_function_eV": [2.69, 3.52], "mean_tensile_surface_stress_averaged_over_directions_N_per_m": 1.1, "outer_atoms_move_out_from_slab_middle_A": [{"La": -0.31}, {"La": -0.24}]}, "structure": {"cell": {"a": 18.62, "b": 4.544, "c": 7.204}, "sites": [["La", "4c", 0.1413, 0.25, 0.0002], ["Rh", "4c", 0.2122, 0.25, 0.5149], ["Rh", "4c", 0.4663, 0.25, 0.7525], ["Sn", "4c", 0.0673, 0.25, 0.478], ["Sn", "4c", 0.3039, 0.25, 0.2199], ["Sn", "4c", 0.3183, 0.25, 0.804], ["Sn", "4c", 0.4691, 0.25, 0.3648]], "relaxed_in": "r²SCAN", "starting_structure": "a calculated one from the Materials Project", "slab": {"atoms": 56, "thickness_A": 18.6, "surface_cell": {"a": 7.2, "b": 9.09, "gamma": 90.0}}}, "ground_state": {"method": "r²SCAN", "program": "dft", "energy_above_hull_meV_per_atom": 0, "magnetic_order": "none"}, "notes_on_the_results": {"notes": ["Another cut of this face gives 0.89 J/m², as the mean of its two sides."]}, "run_times": {"this_property": ["The learned potential PET-OMat, first guess at the structure, which DFT may not use (28 atoms): 13 s on 4 vCPUs (Intel Xeon).", "The learned potential PET-OMat, screening and relaxations of candidate slabs, 3 runs (at most 112 atoms): from 1.8 min (1 face) to 4.9 min (13 faces) on 16 vCPUs, summing to 8.9 min.", "r²SCAN relaxation in a fixed cell, 5 runs (cell with vacuum): from 78 s to 2.4 min (both of those: 56 atoms, 16 k-points, 6 steps) on 16 vCPUs (AMD EPYC), summing to 9.0 min.", "r²SCAN single point, 9 runs: from 37 s (28 atoms, 324 k-points) to 3.5 min (56 atoms, 48 k-points, cell with vacuum) on 16 vCPUs, summing to 16 min.", "Together these used 9.1 vCPU-hours.", "These runs were for 5 cuts of its faces together."]}}